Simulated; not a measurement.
{"material": "amorphous Al₀.₈La₀.₂O₁.₅ on GaN", "family": "amorphous insulators on GaN and silicon carbide", "design": {"channel": "GaN", "host": "Al", "guest": "La", "share": 0.2, "nitrogen": 0}, "what": "one periodic stack of amorphous Al₀.₈La₀.₂O₁.₅ and GaN(0001), with two interfaces", "formula": "Al40Ga120La10H18N120O84", "method": "Quenched from the melt with the learned potential PET-MAD, and partly relaxed in r²SCAN with the channel's inner planes held. The barriers use this stack's line-up, HSE06 edges for the channel, and dielectric-dependent PBE0 edges for the vibrating glass. The channel is two mirrored halves, whose backs are capped with hydrogen and face each other across a gap.", "check_against_measurements": {"summary": "Barriers for holes were compared with 18 photoemission values from three groups, mostly of simple oxides on GaN. A change of insulator within one group's values was 0.63 eV off, against 1.03 eV for predicting no change, but among the metal oxides alone it was hardly better than predicting no change. Barriers for electrons failed the same check (1.6 eV off, no better than no change), and oxynitrides, the interface's own dipole and the other properties are unchecked.", "properties": {"barrier for holes": {"bar": "missed, with an error in a change of 0.63 eV, where 0.5 was allowed and predicting no change gives 1.03", "least_change_taken_as_resolved": "0.65 eV"}}, "failed": {"barrier for electrons": "an error in a change of 1.63 eV, against a bar of 0.50 and 1.60 for predicting no change"}}, "known_limit": "Against 12 measured cases on GaN and SiC, ten of this method's conduction edges were within about 0.8 eV, as often high as low. MgO's was about 3 eV too low, and that of an oxide of Al and Ti 1.5 eV too high. So a change in the barrier for electrons between insulators was no better than predicting none.", "caveats": ["By our own rule, a cell is partly crystallised if its cations' strongest Bragg peak is over half a perfect crystal's. Glassy ones have 0.15 to 0.4 of it, and some lie between.", "The hybrid's gaps of these glasses can miss those of real films by about 2 eV either way. Silica's is 9.9 eV against a measured 8.9 (Afanas'ev and Stesmans, 2000), and MgO's barriers on GaN are 2.3 eV for holes and 0.1 for electrons, against a measured 1.2 and 2.8 (Supardan and colleagues, 2019)."], "against_photoemission": "This very pair wasn't compared. In the check's Al₂O₃ on GaN, the insulator's conduction edge over the channel's valence edge is 0.13 eV above the median of 3 series of measurements (whose values span 0.8 eV), and the barrier for holes is within 0.1 eV of the median of 2 series of measurements (whose values span 0.8 eV). This design may miss by another amount.", "quench_ps": 13.8, "partly_crystallised": false, "strongest_bragg_peak_of_the_cations": 0.29, "barriers_ev": {"electrons": 2.548, "holes": 1.022}, "r2scan_gap_at_one_k_point_ev": 2.037, "largest_force_left_ev_angstrom": 0.25, "structure_from_learned_potential": {"lattice_angstrom": [[9.567, 5.524, 0.0], [-9.567, 5.524, 0.0], [0.0, 0.0, 47.586]], "sites_fractional": [["Ga", 0.0033, 0.5028, 0.5894], ["Ga", 0.1682, 0.8314, 0.5903], ["Ga", 0.0065, 0.0052, 0.5877], ["Ga", 0.1697, 0.3393, 0.5878], ["Ga", 0.3425, 0.6732, 0.5903], ["Ga", 0.3408, 0.1718, 0.5884], ["Ga", 0.5057, 0.5045, 0.5867], ["Ga", 0.6771, 0.8379, 0.5886], ["Ga", 0.5057, 0.0051, 0.5893], ["Ga", 0.6723, 0.3369, 0.5888], ["Ga", 0.8408, 0.6705, 0.5883], ["Ga", 0.8349, 0.1732, 0.5913], ["N", 0.1721, 0.6679, 0.5763], ["N", 0.3348, 0.0005, 0.5772], ["N", 0.1731, 0.172, 0.576], ["N", 0.3368, 0.5053, 0.5759], ["N", 0.5091, 0.8393, 0.5762], ["N", 0.5046, 0.3352, 0.5749], ["N", 0.6745, 0.6707, 0.5749], ["N", 0.8413, 0.0101, 0.5764], ["N", 0.669, 0.1693, 0.5756], ["N", 0.8374, 0.5033, 0.5755], ["N", 0.008, 0.8395, 0.5753], ["N", 0.0012, 0.3358, 0.5763], ["Ga", 0.1674, 0.6666, 0.5353], ["Ga", 0.3332, 0.9996, 0.5353], ["Ga", 0.1676, 0.1672, 0.5347], ["Ga", 0.3336, 0.5013, 0.5347], ["Ga", 0.5011, 0.834, 0.5351], ["Ga", 0.5008, 0.3332, 0.5344], ["Ga", 0.6681, 0.6675, 0.5343], ["Ga", 0.8341, 0.0019, 0.5351], ["Ga", 0.667, 0.1668, 0.5349], ["Ga", 0.8337, 0.5004, 0.5347], ["Ga", 0.0013, 0.8341, 0.5345], ["Ga", 0.9991, 0.3332, 0.5351], ["N", 0.0, 0.5, 0.5216], ["N", 0.1667, 0.8333, 0.5216], ["N", 0.0, 0.0, 0.5216], ["N", 0.1667, 0.3333, 0.5216], ["N", 0.3333, 0.6667, 0.5216], ["N", 0.3333, 0.1667, 0.5216], ["N", 0.5, 0.5, 0.5216], ["N", 0.6667, 0.8333, 0.5216], ["N", 0.5, 0.0, 0.5216], ["N", 0.6667, 0.3333, 0.5216], ["N", 0.8333, 0.6667, 0.5216], ["N", 0.8333, 0.1667, 0.5216], ["Ga", 0.0, 0.5, 0.4805], ["Ga", 0.1667, 0.8333, 0.4805], ["Ga", 0.0, 0.0, 0.4805], ["Ga", 0.1667, 0.3333, 0.4805], ["Ga", 0.3333, 0.6667, 0.4805], ["Ga", 0.3333, 0.1667, 0.4805], ["Ga", 0.5, 0.5, 0.4805], ["Ga", 0.6667, 0.8333, 0.4805], ["Ga", 0.5, 0.0, 0.4805], ["Ga", 0.6667, 0.3333, 0.4805], ["Ga", 0.8333, 0.6667, 0.4805], ["Ga", 0.8333, 0.1667, 0.4805], ["N", 0.1667, 0.6667, 0.467], ["N", 0.3333, 1.0, 0.467], ["N", 0.1667, 0.1667, 0.467], ["N", 0.3333, 0.5, 0.467], ["N", 0.5, 0.8333, 0.467], ["N", 0.5, 0.3333, 0.467], ["N", 0.6667, 0.6667, 0.467], ["N", 0.8333, 1.0, 0.467], ["N", 0.6667, 0.1667, 0.467], ["N", 0.8333, 0.5, 0.467], ["N", 0.0, 0.8333, 0.467], ["N", 1.0, 0.3333, 0.467], ["Ga", 0.1667, 0.6667, 0.4259], ["Ga", 0.3333, 1.0, 0.4259], ["Ga", 0.1667, 0.1667, 0.4259], ["Ga", 0.3333, 0.5, 0.4259], ["Ga", 0.5, 0.8333, 0.4259], ["Ga", 0.5, 0.3333, 0.4259], ["Ga", 0.6667, 0.6667, 0.4259], ["Ga", 0.8333, 1.0, 0.4259], ["Ga", 0.6667, 0.1667, 0.4259], ["Ga", 0.8333, 0.5, 0.4259], ["Ga", 0.0, 0.8333, 0.4259], ["Ga", 1.0, 0.3333, 0.4259], ["N", 0.0, 0.5, 0.4124], ["N", 0.1667, 0.8333, 0.4124], ["N", 0.0, 0.0, 0.4124], ["N", 0.1667, 0.3333, 0.4124], ["N", 0.3333, 0.6667, 0.4124], ["N", 0.3333, 0.1667, 0.4124], ["N", 0.5, 0.5, 0.4124], ["N", 0.6667, 0.8333, 0.4124], ["N", 0.5, 0.0, 0.4124], ["N", 0.6667, 0.3333, 0.4124], ["N", 0.8333, 0.6667, 0.4124], ["N", 0.8333, 0.1667, 0.4124], ["Ga", 0.0, 0.5, 0.3713], ["Ga", 0.1667, 0.8333, 0.3713], ["Ga", 0.0, 0.0, 0.3713], ["Ga", 0.1667, 0.3333, 0.3713], ["Ga", 0.3333, 0.6667, 0.3713], ["Ga", 0.3333, 0.1667, 0.3713], ["Ga", 0.5, 0.5, 0.3713], ["Ga", 0.6667, 0.8333, 0.3713], ["Ga", 0.5, 0.0, 0.3713], ["Ga", 0.6667, 0.3333, 0.3713], ["Ga", 0.8333, 0.6667, 0.3713], ["Ga", 0.8333, 0.1667, 0.3713], ["N", 0.1667, 0.6667, 0.3579], ["N", 0.3333, 1.0, 0.3579], ["N", 0.1667, 0.1667, 0.3579], ["N", 0.3333, 0.5, 0.3579], ["N", 0.5, 0.8333, 0.3579], ["N", 0.5, 0.3333, 0.3579], ["N", 0.6667, 0.6667, 0.3579], ["N", 0.8333, 1.0, 0.3579], ["N", 0.6667, 0.1667, 0.3579], ["N", 0.8333, 0.5, 0.3579], ["N", 0.0, 0.8333, 0.3579], ["N", 1.0, 0.3333, 0.3579], ["H", 0.3333, 1.0, 0.3364], ["H", 0.1667, 0.1667, 0.3364], ["H", 0.3333, 0.5, 0.3364], ["H", 0.5, 0.8333, 0.3364], ["H", 0.6667, 0.6667, 0.3364], ["H", 0.6667, 0.1667, 0.3364], ["H", 0.8333, 0.5, 0.3364], ["H", 0.0, 0.8333, 0.3364], ["H", 1.0, 0.3333, 0.3364], ["Ga", 0.005, 0.5019, 0.9999], ["Ga", 0.1698, 0.8348, 0.0019], ["Ga", 0.0028, 0.9992, 0.0005], ["Ga", 0.1676, 0.3289, 0.0006], ["Ga", 0.3335, 0.6674, 0.9994], ["Ga", 0.3372, 0.1655, 0.0037], ["Ga", 0.5034, 0.4964, 0.9985], ["Ga", 0.6638, 0.8324, 0.0016], ["Ga", 0.5011, 0.0015, 0.0015], ["Ga", 0.6629, 0.3264, 0.999], ["Ga", 0.8332, 0.6689, 0.998], ["Ga", 0.8328, 0.1685, 0.9998], ["N", 0.1681, 0.6669, 0.0141], ["N", 0.3349, 0.9987, 0.0153], ["N", 0.168, 0.165, 0.0145], ["N", 0.3357, 0.4992, 0.0114], ["N", 0.4984, 0.8326, 0.0143], ["N", 0.5021, 0.334, 0.0146], ["N", 0.6663, 0.6654, 0.0128], ["N", 0.8348, 0.0006, 0.0124], ["N", 0.6678, 0.1654, 0.0143], ["N", 0.8334, 0.4994, 0.0107], ["N", 0.999, 0.8306, 0.0133], ["N", 0.0028, 0.334, 0.0135], ["Ga", 0.167, 0.6665, 0.0548], ["Ga", 0.3337, 0.9994, 0.0557], ["Ga", 0.1665, 0.1665, 0.0552], ["Ga", 0.3342, 0.5001, 0.0538], ["Ga", 0.4994, 0.8331, 0.0549], ["Ga", 0.5011, 0.3342, 0.055], ["Ga", 0.6667, 0.666, 0.0542], ["Ga", 0.8337, 0.0007, 0.0543], ["Ga", 0.667, 0.1668, 0.0548], ["Ga", 0.8332, 0.4999, 0.0535], ["Ga", 0.9994, 0.8325, 0.0546], ["Ga", 0.0003, 0.3334, 0.0545], ["N", 0.0, 0.5, 0.068], ["N", 0.1667, 0.8333, 0.068], ["N", 0.0, 0.0, 0.068], ["N", 0.1667, 0.3333, 0.068], ["N", 0.3333, 0.6667, 0.068], ["N", 0.3333, 0.1667, 0.068], ["N", 0.5, 0.5, 0.068], ["N", 0.6667, 0.8333, 0.068], ["N", 0.5, 0.0, 0.068], ["N", 0.6667, 0.3333, 0.068], ["N", 0.8333, 0.6667, 0.068], ["N", 0.8333, 0.1667, 0.068], ["Ga", 0.0, 0.5, 0.1092], ["Ga", 0.1667, 0.8333, 0.1092], ["Ga", 0.0, 0.0, 0.1092], ["Ga", 0.1667, 0.3333, 0.1092], ["Ga", 0.3333, 0.6667, 0.1092], ["Ga", 0.3333, 0.1667, 0.1092], ["Ga", 0.5, 0.5, 0.1092], ["Ga", 0.6667, 0.8333, 0.1092], ["Ga", 0.5, 0.0, 0.1092], ["Ga", 0.6667, 0.3333, 0.1092], ["Ga", 0.8333, 0.6667, 0.1092], ["Ga", 0.8333, 0.1667, 0.1092], ["N", 0.1667, 0.6667, 0.1226], ["N", 0.3333, 1.0, 0.1226], ["N", 0.1667, 0.1667, 0.1226], ["N", 0.3333, 0.5, 0.1226], ["N", 0.5, 0.8333, 0.1226], ["N", 0.5, 0.3333, 0.1226], ["N", 0.6667, 0.6667, 0.1226], ["N", 0.8333, 1.0, 0.1226], ["N", 0.6667, 0.1667, 0.1226], ["N", 0.8333, 0.5, 0.1226], ["N", 0.0, 0.8333, 0.1226], ["N", 1.0, 0.3333, 0.1226], ["Ga", 0.1667, 0.6667, 0.1637], ["Ga", 0.3333, 1.0, 0.1637], ["Ga", 0.1667, 0.1667, 0.1637], ["Ga", 0.3333, 0.5, 0.1637], ["Ga", 0.5, 0.8333, 0.1637], ["Ga", 0.5, 0.3333, 0.1637], ["Ga", 0.6667, 0.6667, 0.1637], ["Ga", 0.8333, 1.0, 0.1637], ["Ga", 0.6667, 0.1667, 0.1637], ["Ga", 0.8333, 0.5, 0.1637], ["Ga", 0.0, 0.8333, 0.1637], ["Ga", 1.0, 0.3333, 0.1637], ["N", 0.0, 0.5, 0.1772], ["N", 0.1667, 0.8333, 0.1772], ["N", 0.0, 0.0, 0.1772], ["N", 0.1667, 0.3333, 0.1772], ["N", 0.3333, 0.6667, 0.1772], ["N", 0.3333, 0.1667, 0.1772], ["N", 0.5, 0.5, 0.1772], ["N", 0.6667, 0.8333, 0.1772], ["N", 0.5, 0.0, 0.1772], ["N", 0.6667, 0.3333, 0.1772], ["N", 0.8333, 0.6667, 0.1772], ["N", 0.8333, 0.1667, 0.1772], ["Ga", 0.0, 0.5, 0.2183], ["Ga", 0.1667, 0.8333, 0.2183], ["Ga", 0.0, 0.0, 0.2183], ["Ga", 0.1667, 0.3333, 0.2183], ["Ga", 0.3333, 0.6667, 0.2183], ["Ga", 0.3333, 0.1667, 0.2183], ["Ga", 0.5, 0.5, 0.2183], ["Ga", 0.6667, 0.8333, 0.2183], ["Ga", 0.5, 0.0, 0.2183], ["Ga", 0.6667, 0.3333, 0.2183], ["Ga", 0.8333, 0.6667, 0.2183], ["Ga", 0.8333, 0.1667, 0.2183], ["N", 0.1667, 0.6667, 0.2318], ["N", 0.3333, 1.0, 0.2318], ["N", 0.1667, 0.1667, 0.2318], ["N", 0.3333, 0.5, 0.2318], ["N", 0.5, 0.8333, 0.2318], ["N", 0.5, 0.3333, 0.2318], ["N", 0.6667, 0.6667, 0.2318], ["N", 0.8333, 1.0, 0.2318], ["N", 0.6667, 0.1667, 0.2318], ["N", 0.8333, 0.5, 0.2318], ["N", 0.0, 0.8333, 0.2318], ["N", 1.0, 0.3333, 0.2318], ["H", 0.3333, 1.0, 0.2532], ["H", 0.1667, 0.1667, 0.2532], ["H", 0.3333, 0.5, 0.2532], ["H", 0.5, 0.8333, 0.2532], ["H", 0.6667, 0.6667, 0.2532], ["H", 0.6667, 0.1667, 0.2532], ["H", 0.8333, 0.5, 0.2532], ["H", 0.0, 0.8333, 0.2532], ["H", 1.0, 0.3333, 0.2532], ["Al", 0.6783, 0.1323, 0.8347], ["O", 0.1773, 0.7987, 0.6297], ["O", 0.8868, 0.8913, 0.9158], ["O", 0.632, 0.8326, 0.9631], ["Al", 0.051, 0.4303, 0.7077], ["Al", 0.1868, 0.1589, 0.9466], ["Al", 0.8166, 0.9255, 0.8314], ["O", 0.5143, 0.4976, 0.6245], ["O", 0.7034, 0.8284, 0.8625], ["Al", 0.4992, 0.8792, 0.697], ["O", 0.8479, 0.1245, 0.7546], ["O", 0.2349, 0.8472, 0.7373], ["O", 0.1287, 0.3329, 0.7219], ["O", 0.3724, 0.8212, 0.7828], ["O", 0.1809, 0.0045, 0.9225], ["La", 0.2964, 0.8765, 0.828], ["O", 0.3438, 0.6032, 0.7533], ["Al", 0.3347, 0.9938, 0.9428], ["Al", 0.656, 0.0855, 0.6508], ["Al", 0.1595, 0.0921, 0.8358], ["O", 0.3709, 0.0851, 0.7679], ["O", 0.2626, 0.1555, 0.7242], ["O", 0.8116, 0.7745, 0.6733], ["O", 0.4916, 0.7229, 0.7045], ["O", 0.6448, 0.4165, 0.9186], ["O", 0.8928, 0.7201, 0.8703], ["O", 0.1904, 0.6007, 0.9092], ["O", 0.2355, 0.2615, 0.8201], ["O", 0.9831, 0.5023, 0.6279], ["Al", 0.0133, 0.8579, 0.9384], ["O", 0.6153, 0.9019, 0.9159], ["O", 0.4348, 0.8123, 0.8674], ["O", 0.3446, 0.2015, 0.6285], ["O", 0.1662, 0.9739, 0.812], ["La", 0.4973, 0.3009, 0.8163], ["O", 0.5332, 0.41, 0.6732], ["O", 0.6619, 0.3375, 0.6275], ["O", 0.947, 0.3886, 0.7378], ["O", 0.1178, 0.387, 0.7829], ["O", 0.0346, 0.002, 0.9621], ["Al", 0.1956, 0.7723, 0.7035], ["O", 0.0298, 0.7147, 0.9233], ["O", 0.7469, 0.0262, 0.8149], ["O", 0.1757, 0.7823, 0.8711], ["O", 0.7057, 0.2237, 0.6753], ["Al", 0.2469, 0.284, 0.7072], ["O", 0.1691, 0.2248, 0.6736], ["O", 0.334, 0.1544, 0.9644], ["O", 0.6594, 0.6765, 0.9139], ["O", 0.4501, 0.138, 0.9174], ["Al", 0.4249, 0.9642, 0.7572], ["O", 0.4846, 0.994, 0.9624], ["O", 0.8558, 0.524, 0.6683], ["O", 0.7273, 0.5859, 0.7155], ["Al", 0.0127, 0.3342, 0.9496], ["O", 0.3742, 0.7048, 0.6286], ["O", 0.6359, 0.8311, 0.7677], ["O", 0.1815, 0.8407, 0.9628], ["O", 0.3986, 0.3466, 0.7738], ["O", 0.0841, 0.6452, 0.8115], ["Al", 0.3448, 0.57, 0.7164], ["O", 0.9962, 0.3703, 0.6733], ["La", 0.8601, 0.5486, 0.8304], ["La", 0.7068, 0.2136, 0.7283], ["O", 0.29, 0.5031, 0.6785], ["Al", 0.17, 0.6801, 0.9425], ["Al", 0.5186, 0.3537, 0.6397], ["Al", 0.0595, 0.4531, 0.8903], ["O", 0.621, 0.2858, 0.9621], ["Al", 0.1763, 0.1684, 0.6398], ["O", 0.2742, 0.1144, 0.8633], ["O", 0.6173, 0.9353, 0.6694], ["O", 0.1553, 0.3117, 0.6265], ["Al", 0.011, 0.6827, 0.8871], ["La", 0.013, 0.2878, 0.8294], ["O", 0.3375, 0.8418, 0.679], ["Al", 0.6063, 0.9102, 0.8785], ["La", 0.1177, 0.9628, 0.7625], ["O", 0.845, 0.2085, 0.962], ["O", 0.477, 0.6404, 0.8088], ["O", 0.6956, 0.0853, 0.8696], ["La", 0.7245, 0.6449, 0.7651], ["O", 0.7727, 0.7671, 0.8146], ["O", 0.0476, 0.747, 0.6837], ["O", 0.5089, 0.098, 0.829], ["Al", 0.0047, 0.6579, 0.646], ["Al", 0.7103, 0.0085, 0.7765], ["O", 0.1776, 0.6057, 0.7122], ["O", 0.9644, 0.3219, 0.9148], ["Al", 0.7899, 0.7687, 0.8875], ["Al", 0.4828, 0.8482, 0.9456], ["Al", 0.4854, 0.3028, 0.9411], ["O", 0.4935, 0.0017, 0.629], ["O", 0.0268, 0.0086, 0.6288], ["Al", 0.8544, 0.6569, 0.6892], ["O", 0.9425, 0.5069, 0.878], ["Al", 0.3058, 0.1367, 0.8985], ["Al", 0.7226, 0.8404, 0.9326], ["O", 0.984, 0.0501, 0.8408], ["O", 0.5628, 0.313, 0.7308], ["Al", 0.6064, 0.65, 0.8301], ["O", 0.5098, 0.9875, 0.7234], ["O", 0.6019, 0.5047, 0.8437], ["O", 0.8059, 0.1912, 0.6291], ["O", 0.5285, 0.4732, 0.9603], ["Al", 0.4601, 0.7202, 0.7784], ["O", 0.1291, 0.4076, 0.8633], ["O", 0.7215, 0.8334, 0.6255], ["O", 0.7005, 0.4696, 0.7926], ["Al", 0.0198, 0.2638, 0.7541], ["Al", 0.564, 0.4383, 0.7082], ["Al", 0.6789, 0.5645, 0.938], ["O", 0.408, 0.4404, 0.7177], ["Al", 0.8728, 0.8477, 0.6407], ["Al", 0.8343, 0.363, 0.6522], ["O", 0.9511, 0.7301, 0.7609], ["Al", 0.2343, 0.3133, 0.7853], ["O", 0.9007, 0.7142, 0.6258], ["O", 0.3441, 0.8534, 0.9223], ["La", 0.5447, 0.6683, 0.6594], ["Al", 0.1492, 0.3746, 0.6604], ["La", 0.125, 0.6174, 0.7667], ["O", 0.3343, 0.6962, 0.9608], ["La", 0.7127, 0.2399, 0.9209], ["Al", 0.4019, 0.2317, 0.7482], ["O", 0.1009, 0.1661, 0.7673], ["O", 0.0527, 0.5082, 0.9613], ["O", 0.8063, 0.3068, 0.8286], ["O", 0.6022, 0.0785, 0.7711], ["O", 0.1385, 0.2868, 0.9611], ["O", 0.3176, 0.2723, 0.9208], ["Al", 0.3472, 0.8386, 0.6421], ["O", 0.8277, 0.6976, 0.9585], ["Al", 0.296, 0.7587, 0.8904]]}, "structure_after_r2scan": {"lattice_angstrom": [[9.567, 5.524, 0.0], [-9.567, 5.524, 0.0], [0.0, 0.0, 47.586]], "sites_fractional": [["Ga", 0.0001, 0.498, 0.5897], ["Ga", 0.1648, 0.8263, 0.5906], ["Ga", 0.0027, 0.0, 0.5882], ["Ga", 0.1667, 0.3341, 0.5883], ["Ga", 0.3396, 0.6686, 0.5903], ["Ga", 0.3356, 0.1656, 0.588], ["Ga", 0.5037, 0.4983, 0.5888], ["Ga", 0.6736, 0.8334, 0.5891], ["Ga", 0.5023, 0.0009, 0.5898], ["Ga", 0.6689, 0.3321, 0.5891], ["Ga", 0.8377, 0.666, 0.5885], ["Ga", 0.831, 0.1675, 0.5915], ["N", 0.1693, 0.6634, 0.5763], ["N", 0.3316, 0.9954, 0.577], ["N", 0.1686, 0.1668, 0.5757], ["N", 0.3357, 0.5005, 0.5766], ["N", 0.5067, 0.8358, 0.5763], ["N", 0.5013, 0.3306, 0.5752], ["N", 0.6703, 0.6649, 0.5755], ["N", 0.8381, 0.005, 0.5765], ["N", 0.666, 0.165, 0.5757], ["N", 0.8345, 0.4991, 0.5756], ["N", 0.0051, 0.8351, 0.5755], ["N", 0.9984, 0.3312, 0.5765], ["Ga", 0.167, 0.666, 0.5354], ["Ga", 0.3329, 0.9988, 0.5354], ["Ga", 0.1669, 0.1666, 0.5347], ["Ga", 0.3338, 0.5007, 0.5353], ["Ga", 0.501, 0.8339, 0.5353], ["Ga", 0.5007, 0.3333, 0.5347], ["Ga", 0.6673, 0.6665, 0.5348], ["Ga", 0.8338, 0.0014, 0.5353], ["Ga", 0.6666, 0.1663, 0.5351], ["Ga", 0.8333, 0.4998, 0.5349], ["Ga", 0.0011, 0.8336, 0.5348], ["Ga", 0.9989, 0.3328, 0.5354], ["N", 0.0, 0.5, 0.5216], ["N", 0.1667, 0.8333, 0.5216], ["N", 0.0, 0.0, 0.5216], ["N", 0.1667, 0.3333, 0.5216], ["N", 0.3333, 0.6667, 0.5216], ["N", 0.3333, 0.1667, 0.5216], ["N", 0.5, 0.5, 0.5216], ["N", 0.6667, 0.8333, 0.5216], ["N", 0.5, 0.0, 0.5216], ["N", 0.6667, 0.3333, 0.5216], ["N", 0.8333, 0.6667, 0.5216], ["N", 0.8333, 0.1667, 0.5216], ["Ga", 0.0, 0.5, 0.4805], ["Ga", 0.1667, 0.8333, 0.4805], ["Ga", 0.0, 0.0, 0.4805], ["Ga", 0.1667, 0.3333, 0.4805], ["Ga", 0.3333, 0.6667, 0.4805], ["Ga", 0.3333, 0.1667, 0.4805], ["Ga", 0.5, 0.5, 0.4805], ["Ga", 0.6667, 0.8333, 0.4805], ["Ga", 0.5, 0.0, 0.4805], ["Ga", 0.6667, 0.3333, 0.4805], ["Ga", 0.8333, 0.6667, 0.4805], ["Ga", 0.8333, 0.1667, 0.4805], ["N", 0.1667, 0.6667, 0.467], ["N", 0.3333, 1.0, 0.467], ["N", 0.1667, 0.1667, 0.467], ["N", 0.3333, 0.5, 0.467], ["N", 0.5, 0.8333, 0.467], ["N", 0.5, 0.3333, 0.467], ["N", 0.6667, 0.6667, 0.467], ["N", 0.8333, 1.0, 0.467], ["N", 0.6667, 0.1667, 0.467], ["N", 0.8333, 0.5, 0.467], ["N", 0.0, 0.8333, 0.467], ["N", 1.0, 0.3333, 0.467], ["Ga", 0.1667, 0.6667, 0.4259], ["Ga", 0.3333, 1.0, 0.4259], ["Ga", 0.1667, 0.1667, 0.4259], ["Ga", 0.3333, 0.5, 0.4259], ["Ga", 0.5, 0.8333, 0.4259], ["Ga", 0.5, 0.3333, 0.4259], ["Ga", 0.6667, 0.6667, 0.4259], ["Ga", 0.8333, 1.0, 0.4259], ["Ga", 0.6667, 0.1667, 0.4259], ["Ga", 0.8333, 0.5, 0.4259], ["Ga", 0.0, 0.8333, 0.4259], ["Ga", 1.0, 0.3333, 0.4259], ["N", 0.0, 0.5, 0.4124], ["N", 0.1667, 0.8333, 0.4124], ["N", 0.0, 0.0, 0.4124], ["N", 0.1667, 0.3333, 0.4124], ["N", 0.3333, 0.6667, 0.4124], ["N", 0.3333, 0.1667, 0.4124], ["N", 0.5, 0.5, 0.4124], ["N", 0.6667, 0.8333, 0.4124], ["N", 0.5, 0.0, 0.4124], ["N", 0.6667, 0.3333, 0.4124], ["N", 0.8333, 0.6667, 0.4124], ["N", 0.8333, 0.1667, 0.4124], ["Ga", 0.0, 0.5, 0.3713], ["Ga", 0.1667, 0.8333, 0.3713], ["Ga", 0.0, 0.0, 0.3713], ["Ga", 0.1667, 0.3333, 0.3713], ["Ga", 0.3333, 0.6667, 0.3713], ["Ga", 0.3333, 0.1667, 0.3713], ["Ga", 0.5, 0.5, 0.3713], ["Ga", 0.6667, 0.8333, 0.3713], ["Ga", 0.5, 0.0, 0.3713], ["Ga", 0.6667, 0.3333, 0.3713], ["Ga", 0.8333, 0.6667, 0.3713], ["Ga", 0.8333, 0.1667, 0.3713], ["N", 0.1667, 0.6667, 0.3579], ["N", 0.3333, 1.0, 0.3579], ["N", 0.1667, 0.1667, 0.3579], ["N", 0.3333, 0.5, 0.3579], ["N", 0.5, 0.8333, 0.3579], ["N", 0.5, 0.3333, 0.3579], ["N", 0.6667, 0.6667, 0.3579], ["N", 0.8333, 1.0, 0.3579], ["N", 0.6667, 0.1667, 0.3579], ["N", 0.8333, 0.5, 0.3579], ["N", 0.0, 0.8333, 0.3579], ["N", 1.0, 0.3333, 0.3579], ["H", 0.3333, 1.0, 0.3364], ["H", 0.1667, 0.1667, 0.3364], ["H", 0.3333, 0.5, 0.3364], ["H", 0.5, 0.8333, 0.3364], ["H", 0.6667, 0.6667, 0.3364], ["H", 0.6667, 0.1667, 0.3364], ["H", 0.8333, 0.5, 0.3364], ["H", 0.0, 0.8333, 0.3364], ["H", 1.0, 0.3333, 0.3364], ["Ga", 0.0024, 0.5031, 0.9997], ["Ga", 0.1667, 0.8359, 0.002], ["Ga", 0.9999, 0.0003, 0.0009], ["Ga", 0.1645, 0.3304, 0.0008], ["Ga", 0.3309, 0.6694, 0.9992], ["Ga", 0.3347, 0.1669, 0.0038], ["Ga", 0.5006, 0.4977, 0.999], ["Ga", 0.6608, 0.8339, 0.0015], ["Ga", 0.4976, 0.0027, 0.0016], ["Ga", 0.6603, 0.3273, 0.9982], ["Ga", 0.8299, 0.6699, 0.998], ["Ga", 0.8301, 0.1703, 0.9991], ["N", 0.1656, 0.6679, 0.0141], ["N", 0.3317, 0.0002, 0.0155], ["N", 0.1658, 0.1668, 0.0147], ["N", 0.3331, 0.5008, 0.0116], ["N", 0.4954, 0.8338, 0.0145], ["N", 0.5003, 0.3349, 0.0146], ["N", 0.6639, 0.6671, 0.013], ["N", 0.8323, 0.0023, 0.0125], ["N", 0.6653, 0.1666, 0.0141], ["N", 0.8309, 0.5004, 0.0108], ["N", 0.996, 0.8314, 0.0136], ["N", 0.0004, 0.3355, 0.0136], ["Ga", 0.1667, 0.6665, 0.0547], ["Ga", 0.3334, 0.9997, 0.0557], ["Ga", 0.1664, 0.1668, 0.0552], ["Ga", 0.3338, 0.5005, 0.0537], ["Ga", 0.4989, 0.8333, 0.0549], ["Ga", 0.5011, 0.3343, 0.0549], ["Ga", 0.6664, 0.6663, 0.0542], ["Ga", 0.8332, 0.001, 0.0541], ["Ga", 0.6668, 0.167, 0.0545], ["Ga", 0.8328, 0.5, 0.0532], ["Ga", 0.9989, 0.8325, 0.0545], ["Ga", 0.9999, 0.3337, 0.0544], ["N", 0.0, 0.5, 0.068], ["N", 0.1667, 0.8333, 0.068], ["N", 0.0, 0.0, 0.068], ["N", 0.1667, 0.3333, 0.068], ["N", 0.3333, 0.6667, 0.068], ["N", 0.3333, 0.1667, 0.068], ["N", 0.5, 0.5, 0.068], ["N", 0.6667, 0.8333, 0.068], ["N", 0.5, 0.0, 0.068], ["N", 0.6667, 0.3333, 0.068], ["N", 0.8333, 0.6667, 0.068], ["N", 0.8333, 0.1667, 0.068], ["Ga", 0.0, 0.5, 0.1092], ["Ga", 0.1667, 0.8333, 0.1092], ["Ga", 0.0, 0.0, 0.1092], ["Ga", 0.1667, 0.3333, 0.1092], ["Ga", 0.3333, 0.6667, 0.1092], ["Ga", 0.3333, 0.1667, 0.1092], ["Ga", 0.5, 0.5, 0.1092], ["Ga", 0.6667, 0.8333, 0.1092], ["Ga", 0.5, 0.0, 0.1092], ["Ga", 0.6667, 0.3333, 0.1092], ["Ga", 0.8333, 0.6667, 0.1092], ["Ga", 0.8333, 0.1667, 0.1092], ["N", 0.1667, 0.6667, 0.1226], ["N", 0.3333, 1.0, 0.1226], ["N", 0.1667, 0.1667, 0.1226], ["N", 0.3333, 0.5, 0.1226], ["N", 0.5, 0.8333, 0.1226], ["N", 0.5, 0.3333, 0.1226], ["N", 0.6667, 0.6667, 0.1226], ["N", 0.8333, 1.0, 0.1226], ["N", 0.6667, 0.1667, 0.1226], ["N", 0.8333, 0.5, 0.1226], ["N", 0.0, 0.8333, 0.1226], ["N", 1.0, 0.3333, 0.1226], ["Ga", 0.1667, 0.6667, 0.1637], ["Ga", 0.3333, 1.0, 0.1637], ["Ga", 0.1667, 0.1667, 0.1637], ["Ga", 0.3333, 0.5, 0.1637], ["Ga", 0.5, 0.8333, 0.1637], ["Ga", 0.5, 0.3333, 0.1637], ["Ga", 0.6667, 0.6667, 0.1637], ["Ga", 0.8333, 1.0, 0.1637], ["Ga", 0.6667, 0.1667, 0.1637], ["Ga", 0.8333, 0.5, 0.1637], ["Ga", 0.0, 0.8333, 0.1637], ["Ga", 1.0, 0.3333, 0.1637], ["N", 0.0, 0.5, 0.1772], ["N", 0.1667, 0.8333, 0.1772], ["N", 0.0, 0.0, 0.1772], ["N", 0.1667, 0.3333, 0.1772], ["N", 0.3333, 0.6667, 0.1772], ["N", 0.3333, 0.1667, 0.1772], ["N", 0.5, 0.5, 0.1772], ["N", 0.6667, 0.8333, 0.1772], ["N", 0.5, 0.0, 0.1772], ["N", 0.6667, 0.3333, 0.1772], ["N", 0.8333, 0.6667, 0.1772], ["N", 0.8333, 0.1667, 0.1772], ["Ga", 0.0, 0.5, 0.2183], ["Ga", 0.1667, 0.8333, 0.2183], ["Ga", 0.0, 0.0, 0.2183], ["Ga", 0.1667, 0.3333, 0.2183], ["Ga", 0.3333, 0.6667, 0.2183], ["Ga", 0.3333, 0.1667, 0.2183], ["Ga", 0.5, 0.5, 0.2183], ["Ga", 0.6667, 0.8333, 0.2183], ["Ga", 0.5, 0.0, 0.2183], ["Ga", 0.6667, 0.3333, 0.2183], ["Ga", 0.8333, 0.6667, 0.2183], ["Ga", 0.8333, 0.1667, 0.2183], ["N", 0.1667, 0.6667, 0.2318], ["N", 0.3333, 1.0, 0.2318], ["N", 0.1667, 0.1667, 0.2318], ["N", 0.3333, 0.5, 0.2318], ["N", 0.5, 0.8333, 0.2318], ["N", 0.5, 0.3333, 0.2318], ["N", 0.6667, 0.6667, 0.2318], ["N", 0.8333, 1.0, 0.2318], ["N", 0.6667, 0.1667, 0.2318], ["N", 0.8333, 0.5, 0.2318], ["N", 0.0, 0.8333, 0.2318], ["N", 1.0, 0.3333, 0.2318], ["H", 0.3333, 1.0, 0.2532], ["H", 0.1667, 0.1667, 0.2532], ["H", 0.3333, 0.5, 0.2532], ["H", 0.5, 0.8333, 0.2532], ["H", 0.6667, 0.6667, 0.2532], ["H", 0.6667, 0.1667, 0.2532], ["H", 0.8333, 0.5, 0.2532], ["H", 0.0, 0.8333, 0.2532], ["H", 1.0, 0.3333, 0.2532], ["Al", 0.6553, 0.139, 0.8356], ["O", 0.1696, 0.7894, 0.6297], ["O", 0.8789, 0.896, 0.9168], ["O", 0.6258, 0.8387, 0.9636], ["Al", 0.0305, 0.41, 0.7078], ["Al", 0.1809, 0.1614, 0.9469], ["Al", 0.7898, 0.9254, 0.8344], ["O", 0.5128, 0.4837, 0.6268], ["O", 0.7053, 0.8616, 0.8678], ["Al", 0.4837, 0.8622, 0.6976], ["O", 0.8217, 0.1125, 0.757], ["O", 0.2142, 0.8225, 0.7379], ["O", 0.1035, 0.3083, 0.7219], ["O", 0.3505, 0.799, 0.7838], ["O", 0.1737, 0.0085, 0.9229], ["La", 0.2758, 0.8747, 0.8269], ["O", 0.3281, 0.5875, 0.7523], ["Al", 0.3275, 0.9983, 0.9431], ["Al", 0.6475, 0.0723, 0.6514], ["Al", 0.13, 0.0864, 0.8378], ["O", 0.3358, 0.0498, 0.7701], ["O", 0.2407, 0.1331, 0.7268], ["O", 0.804, 0.7649, 0.6738], ["O", 0.4827, 0.7085, 0.7055], ["O", 0.6352, 0.4258, 0.9185], ["O", 0.8755, 0.7188, 0.8716], ["O", 0.1821, 0.6057, 0.9091], ["O", 0.2059, 0.2557, 0.8219], ["O", 0.9756, 0.4927, 0.628], ["Al", 0.0027, 0.8613, 0.9385], ["O", 0.6057, 0.9151, 0.9171], ["O", 0.4258, 0.8311, 0.8678], ["O", 0.3337, 0.1868, 0.6275], ["O", 0.139, 0.9691, 0.8148], ["La", 0.4518, 0.2928, 0.8237], ["O", 0.4869, 0.3336, 0.6753], ["O", 0.6542, 0.3236, 0.6277], ["O", 0.9263, 0.3715, 0.7377], ["O", 0.095, 0.3735, 0.7829], ["O", 0.0302, 0.005, 0.9627], ["Al", 0.1788, 0.7527, 0.7037], ["O", 0.0216, 0.7196, 0.9239], ["O", 0.7185, 0.0258, 0.8173], ["O", 0.1544, 0.773, 0.8705], ["O", 0.6996, 0.2095, 0.6757], ["Al", 0.2247, 0.2585, 0.7089], ["O", 0.1574, 0.2124, 0.6741], ["O", 0.3284, 0.157, 0.9647], ["O", 0.6479, 0.6863, 0.915], ["O", 0.4434, 0.1427, 0.9174], ["Al", 0.3977, 0.9396, 0.7574], ["O", 0.4726, 0.9949, 0.9632], ["O", 0.8408, 0.5088, 0.6676], ["O", 0.6907, 0.5544, 0.7108], ["Al", 0.0097, 0.3374, 0.9492], ["O", 0.3696, 0.6982, 0.6285], ["O", 0.6125, 0.8235, 0.7688], ["O", 0.1752, 0.8434, 0.9633], ["O", 0.3681, 0.3157, 0.7766], ["O", 0.0545, 0.6544, 0.8073], ["Al", 0.3293, 0.5537, 0.7155], ["O", 0.9872, 0.358, 0.6727], ["La", 0.8406, 0.5522, 0.8308], ["La", 0.6839, 0.194, 0.7291], ["O", 0.2841, 0.4978, 0.6774], ["Al", 0.1644, 0.6861, 0.9424], ["Al", 0.5064, 0.3302, 0.6406], ["Al", 0.0514, 0.4595, 0.8902], ["O", 0.6171, 0.2902, 0.9615], ["Al", 0.1699, 0.158, 0.6405], ["O", 0.2596, 0.1251, 0.8639], ["O", 0.6019, 0.9198, 0.67], ["O", 0.1516, 0.3025, 0.6268], ["Al", 0.9924, 0.68, 0.8883], ["La", 0.9888, 0.2846, 0.8298], ["O", 0.3226, 0.8221, 0.6794], ["Al", 0.5962, 0.9287, 0.88], ["La", 0.0882, 0.9441, 0.7639], ["O", 0.8428, 0.2146, 0.9618], ["O", 0.4572, 0.6049, 0.8054], ["O", 0.6778, 0.1066, 0.8715], ["La", 0.6895, 0.6504, 0.7568], ["O", 0.7575, 0.7756, 0.817], ["O", 0.0337, 0.7289, 0.6832], ["O", 0.4849, 0.1018, 0.8307], ["Al", 0.9943, 0.6459, 0.6463], ["Al", 0.6837, 0.9991, 0.7789], ["O", 0.16, 0.585, 0.7119], ["O", 0.9664, 0.3231, 0.9141], ["Al", 0.7761, 0.7757, 0.8878], ["Al", 0.4742, 0.8538, 0.9457], ["Al", 0.48, 0.3067, 0.9411], ["O", 0.4855, 0.9917, 0.6294], ["O", 0.0198, 0.9997, 0.6291], ["Al", 0.8381, 0.6391, 0.689], ["O", 0.9181, 0.4998, 0.8819], ["Al", 0.2977, 0.1413, 0.899], ["Al", 0.7145, 0.8528, 0.9325], ["O", 0.9595, 0.0535, 0.8429], ["O", 0.5386, 0.2918, 0.7345], ["Al", 0.604, 0.6109, 0.8194], ["O", 0.4875, 0.9663, 0.7241], ["O", 0.5889, 0.4976, 0.8467], ["O", 0.797, 0.1774, 0.6293], ["O", 0.5208, 0.4757, 0.9609], ["Al", 0.4383, 0.7004, 0.7787], ["O", 0.1138, 0.429, 0.8601], ["O", 0.7161, 0.8275, 0.626], ["O", 0.6637, 0.5183, 0.7957], ["Al", 0.9949, 0.2462, 0.7545], ["Al", 0.5309, 0.3986, 0.708], ["Al", 0.6681, 0.5728, 0.9382], ["O", 0.3851, 0.419, 0.7175], ["Al", 0.8659, 0.839, 0.6413], ["Al", 0.8254, 0.3493, 0.6524], ["O", 0.91, 0.7351, 0.7514], ["Al", 0.2079, 0.2961, 0.7863], ["O", 0.8933, 0.7058, 0.6261], ["O", 0.3312, 0.8559, 0.9225], ["La", 0.5361, 0.6621, 0.6599], ["Al", 0.1424, 0.364, 0.6607], ["La", 0.1135, 0.5987, 0.7661], ["O", 0.3286, 0.7, 0.9609], ["La", 0.7167, 0.2638, 0.9179], ["Al", 0.3771, 0.2033, 0.7519], ["O", 0.073, 0.1488, 0.7687], ["O", 0.0478, 0.5113, 0.9611], ["O", 0.782, 0.3121, 0.8273], ["O", 0.5729, 0.0629, 0.7716], ["O", 0.1344, 0.2896, 0.9616], ["O", 0.3112, 0.2765, 0.9214], ["Al", 0.3384, 0.8284, 0.6426], ["O", 0.8201, 0.6989, 0.959], ["Al", 0.2837, 0.7644, 0.89]]}, "definitions": "The barrier for holes is the channel's valence edge less the insulator's, and that for electrons is the insulator's conduction edge less the channel's. By our own rule, the glass's valence edge passes over one filled level for every 20 anions, which in oxides usually puts it 0.2 to 0.7 eV under the highest, and with nitrogen can put it further. Its conduction edge passes over up to as many empty levels that are spread over fewer than ten atoms.", "run_times": ["r²SCAN and HSE06 on the channel's crystal (4 atoms): 11 s on 16 vCPUs (Intel Xeon).", "melt, quench and vibrations of the glass with PET-MAD, 6 runs (115 atoms): 1,783 to 2,730 s each on 4 vCPUs (AMD EPYC).", "r²SCAN relaxation of the glass in the DFT code, 6 runs (115 atoms): 101 to 402 s each on 16 vCPUs (AMD EPYC, Intel Xeon).", "levels of the glass in the DFT code, once with HSE06 and twice with dielectric-dependent PBE0, 6 runs (115 atoms): 206 to 384 s each on 16 vCPUs (AMD EPYC, Intel Xeon).", "melt and quench of the insulator on the channel with PET-MAD, 10 runs (302 atoms): 1,534 to 2,166 s each on 16 vCPUs (AMD EPYC, Intel Xeon).", "r²SCAN relaxation of the stack in the DFT code, 10 runs (392 atoms): 335 to 728 s each on 16 vCPUs (AMD EPYC, Intel Xeon)."]}